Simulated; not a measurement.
{"formula": "Th2CoNiSi4", "space_group": "Amm2", "property": "relaxed structure and formation energy", "method": {"name": "r²SCAN", "program": "our DFT code", "known_error": "On alloys and other crystals with few anions or none in our tests, it missed measured formation enthalpies by 0.05 eV per atom and volumes by 1.5% on average. Its competing phases and elements may have used any of our builds. Put on one zero, their energies agreed within 0.13 meV per atom in nine of ten, but about one magnetic run in fifty ended in another state."}, "notes": ["A learned potential took the relaxation's first steps, and DFT finished it. No distortion of lower symmetry was looked for, except any that an order of spins or orbitals brings, so the crystal may be unstable against one.", "The values with spin–orbit coupling rest on a further run, with no atom moved. All the others leave it out. In our tests on ThN and ThTe, the coupling raised the formation energy by 0.01 eV per atom in our DFT code, but by 0.06 and 0.03 in VASP.", "The hull is built from a list of measured and predicted phases of these elements, in the same method. Most of those were relaxed by a learned potential and then loosely by DFT, which in a few left the potential's cell as it was.", "In our tests the cohesive energies of 22 transition metals missed by 0.4 eV per atom on average, and a compound carries its elements' errors in proportion.", "In our tests the cohesive energies of Th to Cm missed by up to 1 eV per atom.", "The states at the Fermi level are averaged over about 0.1 eV.", "A label such as Th1 counts that element's sites, in the structure's order.", "Our list of phases has no other structure of this formula, so none was compared.", "r²SCAN puts the magnetic metals Cr, Fe and Co too low in energy beside many of their compounds, so one that has been made can seem unstable, most of all where that element is among its competing phases. In our tests, the formation energies of CoSb, Co₂P, Zr₂Co, HfCo₂, FeGe, FeSi and Cr₃Si lay about 0.1 to 0.2 eV per atom above measured ones, but those of Pt's alloys with Cr or Fe (CrPt₃, FePt, FePt₃ and Fe₃Pt) lay about as far below.", "Thorium has no stable isotope, so this crystal is radioactive."], "values": {"formation_energy_eV_per_atom": -0.828, "energy_above_hull_meV_per_atom": 0, "cohesive_energy_eV_per_atom": 5.82, "band_gap_eV": 0.0, "states_at_fermi_level_per_eV_per_atom": 0.29, "unenhanced_sommerfeld_coefficient_mJ_per_K2_per_mol_of_atoms": 0.68, "density_g_per_cm3": 8.35, "volume_Å3_per_atom": 17.25, "magnetic_order": "none", "formation_energy_with_spin_orbit_eV_per_atom": -0.83, "band_gap_with_spin_orbit_eV": 0.0, "states_at_fermi_level_with_spin_orbit_per_eV_per_atom": 0.29, "dimensions_of_bonding": 3, "is_polar": true, "nearest_neighbours_Å": {"Co–Si": 2.28, "Ni–Si": 2.31, "Th–Si": 3.08}, "neighbours": {"Th1": "10 Si (2 at 3.10, 6 at 3.12 and 2 at 3.22 Å) and 4 Ni at 3.13 Å", "Th2": "10 Si at 3.08 to 3.16 Å and 4 Co at 3.15 Å", "Co": "5 Si (1 at 2.28, 2 at 2.32 and 2 at 2.34 Å) and 4 Th at 3.15 Å", "Ni": "5 Si (1 at 2.31, 2 at 2.36 and 2 at 2.37 Å) and 4 Th at 3.13 Å", "Si1 and Si4": "2 Co at 2.32 to 2.34 Å, 2 Ni at 2.36 to 2.37 Å, 4 Si at 2.90 Å and 4 Th at 3.08 to 3.12 Å", "Si2": "1 Co at 2.28 Å, 2 Si at 2.43 Å and 6 Th (4 at 3.09 and 2 at 3.22 Å)", "Si3": "1 Ni at 2.31 Å, 2 Si at 2.43 Å and 6 Th (4 at 3.12 and 2 at 3.16 Å)"}, "shortest_distances_of_other_pairs_Å": {"Co–Ni": 3.69}, "lowest_mixture_of_other_formulas": [{"formula": "ThCoSi2", "space_group": "Cmcm", "share_of_atoms": 0.5, "formation_energy_eV_per_atom": -0.768, "structure_is_from": "the Materials Project"}, {"formula": "ThNiSi2", "space_group": "Cmcm", "share_of_atoms": 0.5, "formation_energy_eV_per_atom": -0.863, "structure_is_from": "the Materials Project"}], "energy_above_that_mixture_meV_per_atom": -12}, "structure": {"cell": {"a": 4.081, "b": 4.131, "c": 16.37}, "sites": [["Th", "2a", 0, 0, 0], ["Th", "2b", 0.5, 0, 0.2157], ["Co", "2a", 0, 0, 0.7902], ["Ni", "2b", 0.5, 0, 0.4289], ["Si", "2a", 0, 0, 0.3567], ["Si", "2a", 0, 0, 0.6508], ["Si", "2b", 0.5, 0, 0.5697], ["Si", "2b", 0.5, 0, 0.8577]], "relaxed_in": "r²SCAN", "before_relaxation": {"source": "a guess, made by putting other elements into another crystal's structure, and relaxing or resizing it with learned potentials", "space_group": "Amm2", "cell": {"a": 4.105, "b": 4.14, "c": 16.328}, "sites": [["Th", "2a", 0, 0, 0], ["Th", "2b", 0.5, 0, 0.216], ["Co", "2a", 0, 0, 0.79], ["Ni", "2b", 0.5, 0, 0.4285], ["Si", "2a", 0, 0, 0.3573], ["Si", "2a", 0, 0, 0.6505], ["Si", "2b", 0.5, 0, 0.5695], ["Si", "2b", 0.5, 0, 0.858]]}}, "notes_on_the_results": {"notes": ["The formation energy is relative to fcc Th, ferromagnetic fcc Co (lower in r²SCAN than its usual form), ferromagnetic fcc Ni and diamond Si.", "The relaxed crystal is itself among the listed phases, one built by analogy with a form of Gd₂CoNiSi₄.", "No lower state came from starting with parallel or opposed spins."]}, "run_times": {"relaxation_and_ground_state": ["The learned potential PET-OMat, first guess at the structure, which DFT may not use (8 atoms): 10 s on 4 vCPUs (AMD EPYC).", "Our DFT code, r²SCAN single point, 7 runs (8 atoms): from 7 s (288 k-points, light settings) to 19 s (630 k-points) on 4 vCPUs (AMD EPYC), summing to 82 s.", "Our DFT code, r²SCAN single point, 4 runs (16 atoms, spin-polarised, light settings): from 10 s (140 k-points) to 13 s (144 k-points) on 16 vCPUs (AMD EPYC), summing to 45 s.", "Our DFT code, r²SCAN relaxation (8 atoms, 270 k-points, 5 steps): 6 s on 16 vCPUs (AMD EPYC).", "Our DFT code, r²SCAN single point with band energies (8 atoms, 320 k-points, bands at 274 k-points): 7 s on 16 vCPUs (AMD EPYC).", "Our DFT code, r²SCAN single point with density of states (8 atoms, 189 k-points, 1,512-point k-mesh for the density of states): 8 s on 16 vCPUs (Intel Xeon).", "Our DFT code, r²SCAN+SOC single point with density of states (8 atoms, 189 k-points, 1,512-point k-mesh for the density of states): 21 s on 16 vCPUs (AMD EPYC).", "Together these used 29 vCPU-minutes."]}}